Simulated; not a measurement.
{"material": "amorphous C₉₄H₆ at 3.468 g/cm³", "family": "covalent amorphous films", "design": {"base": "C", "second": "H", "second_percent": 6, "third": null, "third_percent": 0, "fourth": null, "fourth_percent": 0, "packing": 103}, "nominal_atomic_percent": {"C": 94.0, "H": 6.0}, "method": "One cell of this glass, which learned potentials quenched from the melt and DFT then relaxed. One cell's values scatter about the glass's. Springs hindered gas molecules from forming while it was hot, and where there is Si they also hinder any O from bonding to C or H. The density is an input. So fast a quench leaves far more dangling bonds than a real film has, and the composition may really crystallise or unmix. VASP then calculated the cells in r²SCAN+rVV10 at one k-point, without spin. A cell counts as relaxed if no force is over 0.15 eV/Å. A learned potential proposes how the ions follow a strain or a field, and directions in which it slides are pinned. That can leave one cell's modulus a fifth too high. The moduli are Voigt's averages, an upper bound. Neighbours are counted within 0.4 Å of the sum of their covalent radii but not across four-membered rings, and their means are over the atoms other than hydrogen. The mean bond length averages each kind of bond's median, and leaves out bonds to hydrogen. The formation energy is from the elements' crystals and molecules, whose runs had their own cutoff and k-meshes, with no correction. The electrons' responses are plain r²SCAN's. The spectrum is of independent electrons on a finer mesh, with the empty bands raised by HSE06's shift. The index is at 633 nm, from ε∞ in a finite field, with that spectrum's dispersion. A defect's absorption can pull a cell's index below √ε∞.", "check_against_measurements": {"summary": "Against measurements on deposited films, at their measured densities, this method's mean error, and its root-mean-square error in a change, were: Young's modulus 15% high and 31% (9 cases, and 4 with no value); index 31% high and 76% (10 cases, and 7 with no value); dielectric constant κ 4% low and 23% (13 cases, and 1 with no value). Over amorphous materials of all sorts, they were 1% high and 2% for 50 bond lengths, and 1% high and 13% for 53 coordination numbers. The index did no better than predicting no change. No formation energy or thermal conductivity was compared.", "properties": {"Young's modulus": {"bar": "missed, with an error in a change of 31%, against a bar of 22% and 143% for predicting no change", "least_change_taken_as_resolved": "37%"}, "dielectric constant κ": {"bar": "missed, with an error in a change of 23%, against a bar of 15% and 40% for predicting no change", "least_change_taken_as_resolved": "27%"}, "mean bond length": {"bar": "missed, with an error in a change of 2.7% among films, against a bar of 2% and 22% for predicting no change", "least_change_taken_as_resolved": "4%"}, "mean coordination number": {"bar": "missed, with an error in a change of 13% (15% among films), against a bar of 10% and 69% for predicting no change", "least_change_taken_as_resolved": "17%"}}, "failed": {"refractive index": "an error in a change of 76%, against a bar of 3.5% and 18% for predicting no change"}}, "atoms_in_the_cell": {"C": 96, "H": 6}, "density_g_per_cm3": 3.468, "youngs_modulus_gpa": 960.931, "mean_coordination": 3.896, "mean_bond_length_angstrom": 1.505, "formation_energy_ev_per_atom": 0.634, "pressure_gpa": 37.865, "bulk_modulus_gpa": 483.002, "shear_modulus_gpa": 411.21, "failures": [], "structure_from_the_learned_potential": {"cubic_cell_side_angstrom": 8.218, "positions_angstrom": {"C": [[4.168, 5.455, 5.855], [3.283, 8.014, 6.967], [1.534, 3.855, 3.985], [1.142, 5.035, 0.778], [7.549, 7.728, 5.329], [5.868, 2.875, 6.584], [4.251, 7.867, 0.961], [2.909, 7.537, 5.66], [5.88, 4.858, 0.989], [0.463, 5.086, 2.071], [8.089, 7.481, 3.95], [7.885, 3.063, 5.694], [6.371, 7.221, 0.265], [2.905, 0.726, 3.512], [5.022, 4.815, 7.985], [3.766, 2.642, 2.141], [7.794, 6.271, 1.988], [0.486, 3.144, 7.768], [3.124, 5.026, 6.817], [5.782, 1.43, 0.373], [0.797, 2.951, 6.375], [5.654, 3.706, 3.142], [3.632, 5.872, 3.871], [3.016, 2.652, 5.721], [0.65, 4.934, 4.48], [6.825, 3.704, 0.942], [0.122, 0.481, 6.006], [6.861, 5.95, 0.89], [5.499, 7.081, 7.281], [0.251, 1.765, 8.175], [3.741, 4.108, 1.922], [3.951, 6.916, 1.928], [7.393, 5.058, 4.232], [6.982, 3.858, 6.467], [7.114, 3.758, 3.42], [6.186, 0.156, 2.56], [4.746, 3.344, 7.467], [5.485, 1.264, 3.31], [1.374, 5.059, 3.185], [5.829, 7.044, 3.318], [4.715, 6.132, 2.796], [5.692, 0.089, 1.093], [8.002, 6.401, 6.035], [2.811, 2.273, 3.285], [6.236, 2.393, 1.338], [0.81, 2.875, 1.823], [2.642, 3.039, 0.034], [1.447, 3.591, 0.58], [0.369, 1.655, 3.874], [0.325, 7.485, 1.096], [5.238, 2.449, 2.468], [6.162, 0.146, 5.275], [8.052, 5.389, 8.183], [1.415, 7.119, 0.002], [2.223, 6.068, 0.672], [4.506, 1.928, 8.063], [0.714, 0.37, 1.94], [1.342, 2.615, 3.166], [3.954, 6.721, 5.064], [0.517, 1.605, 1.225], [4.119, 1.687, 5.465], [5.622, 0.286, 6.619], [7.832, 0.82, 7.33], [0.168, 6.617, 7.42], [7.553, 4.02, 7.841], [5.091, 7.64, 4.516], [8.001, 0.446, 3.089], [2.087, 0.052, 4.666], [3.886, 4.556, 4.599], [1.315, 7.078, 4.215], [2.97, 0.58, 0.934], [1.756, 2.089, 5.936], [4.276, 0.945, 6.746], [7.67, 7.721, 8.12], [1.021, 6.089, 5.279], [7.862, 3.837, 2.082], [7.213, 6.4, 3.408], [3.308, 3.526, 6.999], [6.872, 5.272, 5.841], [2.224, 6.203, 3.316], [6.42, 1.375, 7.276], [2.86, 3.477, 4.485], [5.318, 2.516, 5.268], [3.549, 5.736, 8.044], [7.496, 2.502, 4.389], [4.123, 7.108, 7.803], [1.142, 1.06, 5.189], [5.054, 4.758, 2.229], [2.218, 0.121, 7.911], [5.126, 3.807, 4.471], [2.549, 6.84, 2.043], [2.255, 0.142, 2.166], [4.307, 0.682, 4.061], [6.254, 1.615, 4.557], [5.514, 5.661, 6.621], [3.377, 2.012, 0.771]], "H": [[2.134, 5.277, 6.444], [7.065, 1.901, 1.825], [2.902, 4.553, 2.387], [3.483, 4.153, 0.864], [1.698, 0.973, 7.497], [5.794, 4.481, 4.915]]}}, "structure_relaxed_by_dft": {"cubic_cell_side_angstrom": 8.218, "positions_angstrom": {"C": [[4.149, 5.444, 5.849], [3.274, 7.991, 6.968], [1.538, 3.865, 3.978], [1.145, 5.024, 0.775], [7.557, 7.723, 5.33], [5.867, 2.875, 6.584], [4.256, 7.868, 0.95], [2.836, 7.452, 5.657], [5.881, 4.86, 0.993], [0.464, 5.081, 2.068], [8.084, 7.485, 3.939], [7.896, 3.106, 5.686], [6.376, 7.224, 0.259], [2.903, 0.732, 3.509], [5.031, 4.808, 7.985], [3.755, 2.645, 2.11], [7.798, 6.28, 1.979], [0.453, 3.141, 7.77], [3.116, 5.009, 6.821], [5.779, 1.431, 0.371], [0.78, 2.98, 6.384], [5.648, 3.717, 3.145], [3.645, 5.882, 3.859], [3.017, 2.675, 5.711], [0.678, 4.958, 4.482], [6.821, 3.713, 0.945], [0.135, 0.462, 6.025], [6.864, 5.951, 0.887], [5.497, 7.075, 7.277], [0.24, 1.754, 8.179], [3.733, 4.115, 1.918], [3.959, 6.914, 1.918], [7.405, 5.083, 4.242], [6.969, 3.879, 6.467], [7.115, 3.769, 3.427], [6.201, 0.172, 2.566], [4.741, 3.336, 7.468], [5.483, 1.279, 3.314], [1.365, 5.076, 3.195], [5.827, 7.058, 3.318], [4.727, 6.134, 2.793], [5.7, 0.085, 1.09], [8.013, 6.412, 6.043], [2.812, 2.276, 3.271], [6.232, 2.395, 1.34], [0.803, 2.867, 1.819], [2.583, 2.94, 8.176], [1.443, 3.574, 0.579], [0.367, 1.673, 3.889], [0.329, 7.473, 1.118], [5.229, 2.458, 2.463], [6.175, 0.149, 5.283], [8.054, 5.387, 8.186], [1.416, 7.097, 0.025], [2.231, 6.049, 0.674], [4.505, 1.924, 8.057], [0.715, 0.368, 1.945], [1.34, 2.619, 3.165], [3.952, 6.712, 5.06], [0.541, 1.59, 1.215], [4.115, 1.681, 5.453], [5.618, 0.285, 6.619], [7.828, 0.803, 7.338], [0.174, 6.616, 7.426], [7.541, 4.031, 7.837], [5.088, 7.646, 4.528], [7.991, 0.455, 3.085], [2.08, 0.066, 4.646], [3.881, 4.556, 4.592], [1.317, 7.104, 4.175], [2.965, 0.572, 0.925], [1.773, 2.076, 6.039], [4.263, 0.926, 6.73], [7.674, 7.719, 8.12], [1.096, 6.154, 5.296], [7.857, 3.836, 2.086], [7.218, 6.413, 3.398], [3.324, 3.52, 6.975], [6.876, 5.288, 5.823], [2.236, 6.214, 3.298], [6.425, 1.38, 7.276], [2.865, 3.46, 4.464], [5.315, 2.517, 5.272], [3.554, 5.72, 8.042], [7.49, 2.529, 4.391], [4.121, 7.095, 7.801], [1.15, 1.065, 5.21], [5.053, 4.763, 2.23], [2.208, 0.083, 7.923], [5.119, 3.802, 4.472], [2.56, 6.83, 2.025], [2.262, 0.136, 2.165], [4.305, 0.693, 4.07], [6.26, 1.63, 4.565], [5.51, 5.657, 6.612], [3.373, 1.999, 0.759]], "H": [[2.111, 5.23, 6.493], [7.039, 1.914, 1.848], [2.921, 4.539, 2.447], [3.476, 4.292, 0.909], [1.677, 0.905, 7.501], [5.79, 4.456, 4.927]]}}, "run_times": ["melt and quenches on learned NEPs in LAMMPS, and an anneal on PET-MAD-S 1.6, 6 runs (102 to 103 atoms): 6,676 to 6,849 s each on 4 vCPUs (AMD EPYC).", "r²SCAN+rVV10 relaxation in VASP, 6 runs (102 to 103 atoms): 211 to 1,366 s each on 16 vCPUs (AMD EPYC).", "r²SCAN response to a field in VASP, 3 runs (102 to 103 atoms): 520 to 648 s each on 16 vCPUs (AMD EPYC).", "r²SCAN+rVV10 force constants in VASP, with no result: 326 s on 16 vCPUs (AMD EPYC).", "r²SCAN+rVV10 elastic constants in VASP, 6 runs (102 to 103 atoms): 492 to 1,819 s each on 16 vCPUs (AMD EPYC).", "HSE06 levels in VASP, 4 runs (102 to 103 atoms): 54 to 371 s each on 16 vCPUs (AMD EPYC, Intel Xeon).", "r²SCAN optical spectrum in VASP, 4 runs (102 to 103 atoms): 167 to 270 s each on 16 vCPUs (AMD EPYC, Intel Xeon).", "r²SCAN+rVV10 force constants in VASP, 2 runs (102 to 103 atoms): 389 to 464 s each on 16 vCPUs (AMD EPYC, Intel Xeon).", "r²SCAN response to a field in VASP, with no result: 39 s on 16 vCPUs (AMD EPYC)."]}